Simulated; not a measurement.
{"formula": "Sr2Ir3PdSb4", "space_group": "P-4m2", "property": "Mössbauer parameters", "of": {"nucleus": "121Sb"}, "method": {"name": "r²SCAN", "program": "dft", "known_error": "In our tests its isomer shifts missed 16 measured ones by 0.5 mm/s on average, and its quadrupole couplings missed 83 measured ones of various elements, three of them Sb's, by 10% in the median."}, "notes": ["The parameters are for atoms at rest. Velocities are for the γ ray of 37.13 keV. The coupling is eQVzz, for the ground level's tabulated quadrupole moment Q of −543 mb (Stone, IAEA, INDC(NDS)-0833, 2021). A site's number counts its element's sites in the structure's order.", "The isomer shift is against InSb, from the density at the nucleus by a straight line that is fitted to the measured shifts of 16 sites. In our tests that line put InSb itself at +0.47 mm/s, and not at zero. How well it ranks similar crystals hasn't been tested.", "Spin–orbit coupling is left out, which can move the gradients at and beside Ir and Sb. In our tests it moved some heavy elements' by next to nothing, and Bi's in Bi₂Se₃ by over half."], "structure": {"cell": {"a": 4.655, "c": 10.369}, "sites": [["Sr", "2g", 0, 0.5, 0.2489], ["Ir", "1a", 0, 0, 0], ["Ir", "2g", 0, 0.5, 0.6196], ["Pd", "1b", 0.5, 0.5, 0], ["Sb", "1c", 0.5, 0.5, 0.5], ["Sb", "1d", 0, 0, 0.5], ["Sb", "2g", 0, 0.5, 0.8714]], "relaxed_in": "r²SCAN", "starting_structure": "a calculated one from the Alexandria database"}, "values": {"sites": {"Sb1": {"isomer_shift_mm_per_s": 1.87, "quadrupole_coupling_mm_per_s": 5.5, "Vzz_1e21_V_per_m2": -12.6, "asymmetry": 0, "Vzz_axis": "along c"}, "Sb2": {"isomer_shift_mm_per_s": 1.78, "quadrupole_coupling_mm_per_s": 5.58, "Vzz_1e21_V_per_m2": -12.7, "asymmetry": 0, "Vzz_axis": "along c"}, "Sb3": {"isomer_shift_mm_per_s": 1.87, "quadrupole_coupling_mm_per_s": -1.74, "Vzz_1e21_V_per_m2": 3.97, "asymmetry": 0.27, "Vzz_axis": "at right angles to c"}}, "mean_isomer_shift_mm_per_s": 1.85}, "ground_state": {"method": "r²SCAN", "program": "dft", "energy_above_hull_meV_per_atom": 17, "magnetic_order": "none"}, "notes_on_the_results": {"notes": ["By Löwdin's projections, Sb1's valence shell holds 1.50 s and 3.32 p electrons, of which the p orbital along the axis of Vzz holds 1.23 electrons, and the two across it 1.04 each on average; Sb2's valence shell holds 1.51 s and 3.32 p electrons, of which the p orbital along the axis of Vzz holds 1.23 electrons, and the two across it 1.04 each on average; Sb3's valence shell holds 1.50 s and 3.42 p electrons, of which the p orbital along the axis of Vzz holds 1.15 electrons, and the two across it 1.13 each on average. These counts move charge from anions to cations, so they compare only between sites with like neighbours, and to about 0.03 electron. In our tests an imbalance of under 0.2 electron followed the gradient poorly. In a few test crystals an s electron was worth about −19 mm/s of shift, and a p electron +1."]}, "run_times": {"this_property": ["r²SCAN single point with electric field gradients (10 atoms, 1,800 k-points): 33 s on 16 vCPUs (AMD EPYC).", "r²SCAN single point with electric field gradients (10 atoms, 784 k-points): 57 s on 4 vCPUs (AMD EPYC).", "r²SCAN single point (10 atoms, 384 k-points): 48 s on 4 vCPUs (AMD EPYC).", "Together these used 16 vCPU-minutes."]}}